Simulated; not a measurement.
{"material": "amorphous C₅₀Si₂₆H₂₄ at 2.447 g/cm³", "family": "covalent amorphous films", "design": {"base": "C", "second": "H", "second_percent": 24, "third": "Si", "third_percent": 26, "fourth": null, "fourth_percent": 0, "packing": 98}, "nominal_atomic_percent": {"C": 50.0, "H": 24.0, "Si": 26.0}, "method": "One cell of this glass, which learned potentials quenched from the melt and DFT then relaxed. One cell's values scatter about the glass's. Springs hindered gas molecules from forming while it was hot, and where there is Si they also hinder any O from bonding to C or H. The density is an input. So fast a quench leaves far more dangling bonds than a real film has, and the composition may really crystallise or unmix. VASP then calculated the cells in r²SCAN+rVV10 at one k-point, without spin. A cell counts as relaxed if no force is over 0.15 eV/Å. A learned potential proposes how the ions follow a strain or a field, and directions in which it slides are pinned. That can leave one cell's modulus a fifth too high. The moduli are Voigt's averages, an upper bound. Neighbours are counted within 0.4 Å of the sum of their covalent radii but not across four-membered rings, and their means are over the atoms other than hydrogen. The mean bond length averages each kind of bond's median, and leaves out bonds to hydrogen. The formation energy is from the elements' crystals and molecules, whose runs had their own cutoff and k-meshes, with no correction. The electrons' responses are plain r²SCAN's. The spectrum is of independent electrons on a finer mesh, with the empty bands raised by HSE06's shift. The index is at 633 nm, from ε∞ in a finite field, with that spectrum's dispersion. A defect's absorption can pull a cell's index below √ε∞.", "check_against_measurements": {"summary": "Against measurements on deposited films, at their measured densities, this method's mean error, and its root-mean-square error in a change, were: Young's modulus 15% high and 31% (9 cases, and 4 with no value); index 31% high and 76% (10 cases, and 7 with no value); dielectric constant κ 4% low and 23% (13 cases, and 1 with no value). Over amorphous materials of all sorts, they were 1% high and 2% for 50 bond lengths, and 1% high and 13% for 53 coordination numbers. The index did no better than predicting no change. No formation energy or thermal conductivity was compared.", "properties": {"Young's modulus": {"bar": "missed, with an error in a change of 31%, against a bar of 22% and 143% for predicting no change", "least_change_taken_as_resolved": "37%"}, "dielectric constant κ": {"bar": "missed, with an error in a change of 23%, against a bar of 15% and 40% for predicting no change", "least_change_taken_as_resolved": "27%"}, "mean bond length": {"bar": "missed, with an error in a change of 2.7% among films, against a bar of 2% and 22% for predicting no change", "least_change_taken_as_resolved": "4%"}, "mean coordination number": {"bar": "missed, with an error in a change of 13% (15% among films), against a bar of 10% and 69% for predicting no change", "least_change_taken_as_resolved": "17%"}}, "failed": {"refractive index": "an error in a change of 76%, against a bar of 3.5% and 18% for predicting no change"}}, "atoms_in_the_cell": {"C": 59, "H": 28, "Si": 31}, "density_g_per_cm3": 2.447, "youngs_modulus_gpa": 237.854, "mean_coordination": 3.911, "mean_bond_length_angstrom": 1.814, "formation_energy_ev_per_atom": 0.199, "pressure_gpa": -0.277, "bulk_modulus_gpa": 126.031, "shear_modulus_gpa": 100.322, "hse06_gap_between_levels_at_gamma_ev": 0.539, "failures": ["It gave no response to a field. Its gap in r²SCAN is under 0.25 eV, which is too narrow for a finite field."], "structure_from_the_learned_potential": {"cubic_cell_side_angstrom": 10.294, "positions_angstrom": {"C": [[3.991, 6.94, 8.106], [5.61, 2.598, 3.834], [4.432, 0.795, 6.979], [10.203, 4.198, 9.605], [5.521, 1.849, 6.476], [8.53, 7.32, 8.811], [6.393, 5.613, 10.047], [2.699, 7.763, 4.976], [1.661, 1.209, 8.904], [5.664, 6.395, 3.121], [9.293, 1.421, 4.075], [1.362, 0.551, 7.73], [10.049, 0.406, 4.902], [6.793, 9.785, 9.896], [1.461, 2.29, 3.854], [4.645, 3.532, 3.115], [9.474, 8.513, 9.152], [3.727, 6.253, 0.757], [0.282, 9.501, 4.519], [1.966, 9.547, 7.22], [10.04, 2.647, 2.06], [5.379, 9.339, 4.814], [1.442, 7.48, 2.154], [6.67, 3.239, 1.607], [4.346, 8.882, 2.274], [3.967, 3.759, 8.947], [1.532, 1.031, 1.604], [5.052, 1.897, 5.025], [4.738, 5.316, 5.91], [9.247, 1.125, 9.371], [7.462, 3.946, 2.725], [5.037, 8.764, 6.103], [7.517, 0.27, 7.025], [5.934, 1.265, 3.098], [9.311, 9.955, 1.642], [0.97, 2.378, 1.163], [3.06, 0.501, 3.667], [0.001, 6.414, 4.662], [0.095, 7.022, 6.066], [5.917, 0.528, 4.681], [2.573, 8.902, 10.009], [0.809, 6.727, 0.919], [5.866, 4.986, 6.98], [4.805, 9.604, 7.3], [8.912, 4.574, 0.086], [2.692, 5.166, 3.82], [5.174, 3.785, 1.672], [6.7, 2.516, 9.038], [1.984, 1.194, 3.061], [0.55, 10.167, 1.476], [6.893, 1.669, 1.822], [0.023, 2.6, 3.577], [2.127, 3.484, 1.182], [4.275, 1.195, 0.541], [7.212, 7.621, 7.97], [9.153, 2.586, 6.731], [6.804, 1.067, 5.924], [1.796, 2.286, 5.364], [7.0, 3.38, 4.108]], "H": [[8.404, 10.058, 6.623], [9.099, 6.613, 8.199], [9.692, 9.009, 8.197], [6.736, 4.238, 4.729], [10.027, 5.356, 4.721], [9.457, 3.617, 6.922], [7.135, 8.679, 2.735], [10.149, 4.579, 8.583], [8.201, 7.06, 1.258], [6.302, 9.021, 0.217], [1.247, 7.047, 8.5], [0.543, 6.3, 6.751], [7.146, 4.975, 2.71], [6.861, 5.016, 6.526], [3.097, 5.702, 1.474], [0.827, 9.604, 0.596], [7.448, 7.466, 6.91], [3.07, 3.314, 8.485], [10.061, 3.554, 4.064], [3.906, 1.187, 7.851], [2.666, 9.936, 6.45], [6.628, 6.118, 3.562], [1.935, 3.315, 5.717], [9.411, 7.299, 6.45], [10.053, 6.577, 1.176], [9.854, 0.541, 8.674], [3.83, 4.789, 6.236], [9.498, 6.9, 4.088]], "Si": [[0.911, 7.869, 9.679], [3.561, 9.055, 3.984], [4.472, 5.177, 4.049], [6.136, 1.15, 0.086], [8.667, 9.856, 10.204], [0.278, 8.912, 2.734], [8.698, 1.237, 2.303], [5.798, 8.235, 3.187], [3.135, 7.952, 1.235], [7.189, 3.874, 10.185], [5.343, 5.651, 1.315], [4.072, 7.075, 6.203], [0.338, 2.312, 9.713], [1.396, 5.01, 0.179], [3.394, 1.316, 5.351], [4.428, 0.473, 2.285], [8.1, 6.282, 10.291], [8.123, 1.729, 8.088], [8.075, 2.248, 5.19], [0.38, 1.445, 6.347], [3.884, 3.05, 0.439], [3.372, 8.703, 8.326], [5.487, 3.294, 7.814], [6.562, 9.374, 8.08], [2.694, 3.635, 2.988], [2.622, 0.455, 0.04], [5.851, 6.33, 8.354], [1.694, 6.577, 3.808], [1.201, 8.507, 5.828], [3.301, 5.584, 9.284], [9.148, 4.196, 1.899]]}}, "structure_relaxed_by_dft": {"cubic_cell_side_angstrom": 10.294, "positions_angstrom": {"C": [[3.981, 6.942, 8.102], [5.629, 2.611, 3.823], [4.454, 0.809, 6.994], [10.215, 4.198, 9.606], [5.538, 1.854, 6.477], [8.532, 7.305, 8.782], [6.395, 5.619, 10.046], [2.682, 7.749, 4.96], [1.65, 1.226, 8.91], [5.655, 6.398, 3.121], [9.283, 1.409, 4.075], [1.36, 0.568, 7.742], [10.037, 0.394, 4.888], [6.758, 9.771, 9.891], [1.441, 2.245, 3.865], [4.663, 3.53, 3.101], [9.467, 8.516, 9.106], [3.725, 6.256, 0.74], [0.271, 9.487, 4.507], [1.965, 9.561, 7.204], [10.024, 2.625, 2.049], [5.381, 9.348, 4.808], [1.432, 7.471, 2.144], [6.689, 3.246, 1.606], [4.346, 8.895, 2.242], [3.959, 3.745, 8.917], [1.519, 1.0, 1.62], [5.056, 1.907, 5.021], [4.774, 5.315, 5.918], [9.229, 1.109, 9.398], [7.5, 3.955, 2.703], [5.012, 8.784, 6.072], [7.529, 0.282, 7.031], [5.946, 1.273, 3.098], [9.296, 9.921, 1.642], [0.967, 2.354, 1.184], [3.038, 0.462, 3.716], [10.272, 6.412, 4.698], [0.104, 7.015, 6.106], [5.91, 0.545, 4.682], [2.574, 8.918, 9.993], [0.816, 6.74, 0.882], [5.89, 4.986, 6.987], [4.812, 9.613, 7.296], [8.921, 4.569, 0.09], [2.703, 5.154, 3.834], [5.199, 3.795, 1.664], [6.695, 2.505, 9.042], [1.954, 1.146, 3.093], [0.538, 10.151, 1.459], [6.889, 1.675, 1.81], [0.008, 2.576, 3.57], [2.126, 3.473, 1.183], [4.273, 1.207, 0.553], [7.212, 7.61, 7.95], [9.141, 2.603, 6.739], [6.807, 1.079, 5.938], [1.777, 2.276, 5.37], [7.002, 3.402, 4.089]], "H": [[8.432, 10.074, 6.647], [9.1, 6.586, 8.175], [9.675, 9.027, 8.151], [6.725, 4.258, 4.715], [9.999, 5.352, 4.738], [9.454, 3.638, 6.907], [7.149, 8.702, 2.765], [10.184, 4.576, 8.576], [8.195, 7.084, 1.241], [6.255, 9.004, 0.207], [1.277, 7.043, 8.493], [0.576, 6.295, 6.784], [7.175, 4.988, 2.674], [6.898, 5.015, 6.547], [3.112, 5.709, 1.481], [0.794, 9.589, 0.567], [7.424, 7.455, 6.877], [3.049, 3.308, 8.466], [10.072, 3.535, 4.073], [3.959, 1.197, 7.891], [2.665, 9.959, 6.442], [6.62, 6.117, 3.568], [1.903, 3.318, 5.704], [9.423, 7.284, 6.512], [10.059, 6.56, 1.122], [9.869, 0.533, 8.727], [3.854, 4.783, 6.229], [9.461, 6.894, 4.137]], "Si": [[0.911, 7.893, 9.649], [3.546, 9.023, 3.947], [4.489, 5.169, 4.055], [6.133, 1.155, 0.087], [8.636, 9.825, 10.201], [0.218, 8.882, 2.709], [8.709, 1.255, 2.28], [5.795, 8.234, 3.162], [3.12, 7.948, 1.215], [7.223, 3.869, 10.193], [5.348, 5.658, 1.303], [4.062, 7.071, 6.194], [0.313, 2.322, 9.74], [1.388, 5.002, 0.2], [3.393, 1.33, 5.379], [4.424, 0.497, 2.302], [8.118, 6.267, 10.281], [8.127, 1.736, 8.102], [8.068, 2.268, 5.184], [0.359, 1.447, 6.353], [3.888, 3.064, 0.43], [3.365, 8.707, 8.31], [5.495, 3.293, 7.82], [6.569, 9.367, 8.074], [2.703, 3.639, 2.973], [2.628, 0.464, 0.059], [5.854, 6.327, 8.36], [1.652, 6.543, 3.792], [1.191, 8.507, 5.828], [3.292, 5.569, 9.272], [9.28, 4.325, 2.001]]}}, "run_times": ["melt and quenches on learned NEPs in LAMMPS, and an anneal on PET-MAD-S 1.6, 6 runs (116 to 124 atoms): 7,517 to 8,148 s each on 4 vCPUs (AMD EPYC).", "r²SCAN+rVV10 relaxation in VASP, 6 runs (116 to 124 atoms): 364 to 1,250 s each on 16 vCPUs (AMD EPYC, Intel Xeon).", "r²SCAN response to a field in VASP (118 atoms): 784 s on 16 vCPUs (AMD EPYC).", "r²SCAN+rVV10 force constants in VASP (118 atoms): 887 s on 16 vCPUs (AMD EPYC).", "r²SCAN+rVV10 elastic constants in VASP, 6 runs (116 to 124 atoms): 775 to 1,380 s each on 16 vCPUs (AMD EPYC, Intel Xeon).", "HSE06 levels in VASP, 4 runs (118 to 124 atoms): 78 to 185 s each on 16 vCPUs (AMD EPYC).", "r²SCAN optical spectrum in VASP, 4 runs (118 to 124 atoms): 291 to 917 s each on 16 vCPUs (AMD EPYC).", "r²SCAN response to a field in VASP, with no result, 3 runs: 64 to 91 s each on 16 vCPUs (AMD EPYC, Intel Xeon)."]}